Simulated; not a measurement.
{"formula": "Y6ZnSi2S14", "space_group": "P3", "property": "infrared spectrum", "method": {"name": "r²SCAN, from the harmonic vibrations at Γ and the Born charges", "program": "dft", "known_error": "In our tests of r²SCAN on 200 measured infrared and Raman lines of 41 crystals, half of the frequencies were within 1.6% and nine in ten within 7%, soft ones worst, but no intensity was compared with a measurement."}, "notes": ["By symmetry, the optical modes are 22A + 22E, seen in both Raman and infrared spectra.", "Only a few kinds of bond are examined in naming a mode's motion, so it may also stretch others.", "The lines are at their harmonic, transverse frequencies. Stability away from Γ wasn't calculated. Intensities are areas, averaged over directions and for a mole of the formula as it's written. A relative one has the largest as 100. Brackets give the direction of the field that is absorbed. Only the main shares of the kinetic energy are given.", "The remaining notes are on the crystal's structure and ground state.", "The gap in r²SCAN is typically 20 to 30% too narrow, by our tests."], "structure": {"cell": {"a": 9.836, "c": 5.692}, "sites": [["Y", "3d", 0.1312, 0.3576, 0], ["Y", "3d", 0.3572, 0.2266, 0.5037], ["Zn", "1a", 0, 0, 0.2734], ["Si", "1b", "1/3", "2/3", 0.4114], ["Si", "1c", "2/3", "1/3", 0.9192], ["S", "1b", "1/3", "2/3", 0.7804], ["S", "1c", "2/3", "1/3", 0.2875], ["S", "3d", 0.092, 0.2501, 0.5287], ["S", "3d", 0.1059, 0.5828, 0.2637], ["S", "3d", 0.2481, 0.1545, 0.0473], ["S", "3d", 0.5231, 0.1061, 0.7703]], "relaxed_in": "r²SCAN", "starting_structure": "a calculated one from the Materials Project"}, "values": {"infrared_active_lines": 44, "strongest_line_cm-1": 504, "its_intensity_km_per_mol": 1846, "total_intensity_km_per_mol": 12374, "highest_polar_longitudinal_frequency_cm-1": 577, "lines": [{"frequency_cm-1": 60, "symmetry": "A (∥ c)", "relative_intensity": 0, "raman_active": true, "kinetic_energy": "Zn 59%, Y 31%"}, {"frequency_cm-1": 62, "symmetry": "A (∥ c)", "relative_intensity": 7, "raman_active": true, "kinetic_energy": "Y 59%, Zn 22%, S 19%"}, {"frequency_cm-1": 90, "symmetry": "E (⊥ c)", "relative_intensity": 2, "raman_active": true, "kinetic_energy": "Y 63%, S 25%"}, {"frequency_cm-1": 100, "symmetry": "E (⊥ c)", "relative_intensity": 2, "raman_active": true, "kinetic_energy": "Y 84%"}, {"frequency_cm-1": 104, "symmetry": "E (⊥ c)", "relative_intensity": 0, "raman_active": true, "kinetic_energy": "Y 71%"}, {"frequency_cm-1": 109, "symmetry": "A (∥ c)", "relative_intensity": 6, "raman_active": true, "kinetic_energy": "Y 69%, S 24%"}, {"frequency_cm-1": 112, "symmetry": "E (⊥ c)", "relative_intensity": 0, "raman_active": true, "kinetic_energy": "Y 54%, Zn 33%"}, {"frequency_cm-1": 114, "symmetry": "A (∥ c)", "relative_intensity": 0, "raman_active": true, "kinetic_energy": "Y 82%"}, {"frequency_cm-1": 130, "symmetry": "E (⊥ c)", "relative_intensity": 0, "raman_active": true, "kinetic_energy": "Y 75%, S 21%"}, {"frequency_cm-1": 140, "symmetry": "A (∥ c)", "relative_intensity": 52, "raman_active": true, "kinetic_energy": "S 79%, Y 16%"}, {"frequency_cm-1": 141, "symmetry": "E (⊥ c)", "relative_intensity": 11, "raman_active": true, "kinetic_energy": "S 54%, Y 29%"}, {"frequency_cm-1": 154, "symmetry": "E (⊥ c)", "relative_intensity": 50, "raman_active": true, "kinetic_energy": "S 59%, Y 31%"}, {"frequency_cm-1": 160, "symmetry": "E (⊥ c)", "relative_intensity": 7, "raman_active": true, "kinetic_energy": "S 51%, Y 32%, Si 16%"}, {"frequency_cm-1": 161, "symmetry": "A (∥ c)", "relative_intensity": 45, "raman_active": true, "kinetic_energy": "Y 48%, S 43%"}, {"frequency_cm-1": 162, "symmetry": "A (∥ c)", "relative_intensity": 18, "raman_active": true, "kinetic_energy": "Y 73%, S 23%"}, {"frequency_cm-1": 170, "symmetry": "E (⊥ c)", "relative_intensity": 0, "raman_active": true, "kinetic_energy": "S 73%, Y 16%"}, {"frequency_cm-1": 182, "symmetry": "E (⊥ c)", "relative_intensity": 15, "raman_active": true, "kinetic_energy": "S 60%, Y 28%"}, {"frequency_cm-1": 186, "symmetry": "A (∥ c)", "relative_intensity": 0, "raman_active": true, "kinetic_energy": "S 61%, Y 31%"}, {"frequency_cm-1": 193, "symmetry": "E (⊥ c)", "relative_intensity": 21, "raman_active": true, "kinetic_energy": "S 86%"}, {"frequency_cm-1": 198, "symmetry": "A (∥ c)", "relative_intensity": 4, "raman_active": true, "kinetic_energy": "Y 72%, S 26%"}, {"frequency_cm-1": 201, "symmetry": "E (⊥ c)", "relative_intensity": 48, "raman_active": true, "kinetic_energy": "S 85%"}, {"frequency_cm-1": 209, "symmetry": "E (⊥ c)", "relative_intensity": 22, "raman_active": true, "kinetic_energy": "S 83%"}, {"frequency_cm-1": 212, "symmetry": "A (∥ c)", "relative_intensity": 0, "raman_active": true, "kinetic_energy": "S 88%", "motion": "turns SiS₄ groups"}, {"frequency_cm-1": 221, "symmetry": "A (∥ c)", "relative_intensity": 2, "raman_active": true, "kinetic_energy": "S 83%"}, {"frequency_cm-1": 226, "symmetry": "A (∥ c)", "relative_intensity": 3, "raman_active": true, "kinetic_energy": "S 79%, Y 17%"}, {"frequency_cm-1": 233, "symmetry": "E (⊥ c)", "relative_intensity": 5, "raman_active": true, "kinetic_energy": "S 91%", "motion": "bends SiS₄ groups"}, {"frequency_cm-1": 239, "symmetry": "E (⊥ c)", "relative_intensity": 11, "raman_active": true, "kinetic_energy": "S 93%", "motion": "bends SiS₄ groups"}, {"frequency_cm-1": 249, "symmetry": "E (⊥ c)", "relative_intensity": 12, "raman_active": true, "kinetic_energy": "S 92%"}, {"frequency_cm-1": 250, "symmetry": "A (∥ c)", "relative_intensity": 0, "raman_active": true, "kinetic_energy": "S 86%"}, {"frequency_cm-1": 256, "symmetry": "A (∥ c)", "relative_intensity": 4, "raman_active": true, "kinetic_energy": "S 91%"}, {"frequency_cm-1": 278, "symmetry": "A (∥ c)", "relative_intensity": 1, "raman_active": true, "kinetic_energy": "S 96%"}, {"frequency_cm-1": 285, "symmetry": "E (⊥ c)", "relative_intensity": 51, "raman_active": true, "kinetic_energy": "S 91%"}, {"frequency_cm-1": 286, "symmetry": "A (∥ c)", "relative_intensity": 0, "raman_active": true, "kinetic_energy": "S 93%"}, {"frequency_cm-1": 287, "symmetry": "E (⊥ c)", "relative_intensity": 68, "raman_active": true, "kinetic_energy": "S 90%"}, {"frequency_cm-1": 301, "symmetry": "A (∥ c)", "relative_intensity": 20, "raman_active": true, "kinetic_energy": "S 83%", "motion": "bends SiS₄ groups"}, {"frequency_cm-1": 312, "symmetry": "E (⊥ c)", "relative_intensity": 2, "raman_active": true, "kinetic_energy": "S 93%"}, {"frequency_cm-1": 313, "symmetry": "A (∥ c)", "relative_intensity": 0, "raman_active": true, "kinetic_energy": "S 88%", "motion": "bends SiS₄ groups"}, {"frequency_cm-1": 318, "symmetry": "E (⊥ c)", "relative_intensity": 12, "raman_active": true, "kinetic_energy": "S 96%"}, {"frequency_cm-1": 401, "symmetry": "A (∥ c)", "relative_intensity": 0, "raman_active": true, "kinetic_energy": "S 99%", "motion": "stretches Si–S symmetrically"}, {"frequency_cm-1": 403, "symmetry": "A (∥ c)", "relative_intensity": 0, "raman_active": true, "kinetic_energy": "S 100%", "motion": "stretches Si–S symmetrically"}, {"frequency_cm-1": 504, "symmetry": "E (⊥ c)", "relative_intensity": 100, "raman_active": true, "kinetic_energy": "Si 60%, S 40%", "motion": "stretches Si–S antisymmetrically"}, {"frequency_cm-1": 524, "symmetry": "E (⊥ c)", "relative_intensity": 0, "raman_active": true, "kinetic_energy": "Si 60%, S 40%", "motion": "stretches Si–S antisymmetrically"}, {"frequency_cm-1": 557, "symmetry": "A (∥ c)", "relative_intensity": 58, "raman_active": true, "kinetic_energy": "Si 61%, S 39%", "motion": "stretches Si–S antisymmetrically"}, {"frequency_cm-1": 563, "symmetry": "A (∥ c)", "relative_intensity": 4, "raman_active": true, "kinetic_energy": "Si 62%, S 38%", "motion": "stretches Si–S antisymmetrically"}]}, "ground_state": {"method": "r²SCAN", "program": "dft", "energy_above_hull_meV_per_atom": 8, "magnetic_order": "none"}, "notes_on_the_results": {"notes": ["The Born charges, as means over directions and each element's atoms, are 3.97 for Y, 2.43 for Zn, 2.94 for Si and −2.29 for S. A line's dipole needn't follow from the mean Born charges, since their principal values run from −3.15 to −1.57 for S."]}, "run_times": {"this_property": ["r²SCAN DFPT Γ-point phonons, permittivity and Born charges with their ground state (23 atoms, 36 k-points, further k-points of its own for the field's response): 2.5 min on 16 vCPUs (Intel Xeon)."]}}